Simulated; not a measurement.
{"formula": "YAl3(BO3)4", "space_group": "R32", "property": "the elastic constants, and the bulk, shear and Young's moduli", "method": {"name": "small strains, starting from the crystal as relaxed in BLYP", "program": "our DFT code", "run_in": "BLYP", "as_run": ["Our DFT code strained the relaxed crystal, in BLYP."], "by_quantity": ["bulk modulus: BLYP, Hill's mean"], "in_general": "The cell is strained slightly along each independent direction, its atoms are relaxed, and the elastic constants are read from the stresses, in the ground state's own method and magnetic order. The moduli are Hill's means for a dense polycrystal at 0 K. They say how a perfect crystal gives at first, and nothing of when it yields or breaks. Our DFT code, VASP or ABINIT gives the forces and stresses, and our own scripts fit the constants to them. Outside our DFT code they also relax the atoms, and they correct VASP's stress for its cutoff."}, "notes": ["Our DFT code strained the relaxed crystal, in BLYP."], "values": {"bulk_modulus_in_GPa": 178, "shear_modulus_in_GPa": 84, "Young's_modulus_in_GPa": 218}, "structure": {"cell": {"a": 9.4, "c": 7.395}, "sites": [["Y", "3a", 0, 0, 0], ["Al", "9d", 0.4453, 0, 0], ["B", "3b", 0, 0, 0.5], ["B", "9e", 0.5561, 0, 0.5], ["O", "9e", 0.1483, 0, 0.5], ["O", "9e", 0.4081, 0, 0.5], ["O", "18f", 0.0316, 0.8155, 0.1883]], "relaxed_in": "BLYP", "starting_structure": "a calculated one from the Materials Project"}, "notes_on_the_results": {"notes": ["Elastic constants in GPa (atoms relaxed under strains of about 1%, x along a and y in the plane of a and b): C₁₁ = 371, C₁₂ = 182, C₁₃ = 80.7, C₃₃ = 247, C₄₄ = 65.7, C₁₄ = 15.5.", "A polycrystal, by Hill's mean: bulk modulus 178 GPa, shear modulus 83.9 GPa, Young's modulus 218 GPa, Poisson's ratio 0.30."]}, "run_times": {"this_calculation": ["Our DFT code, BLYP relaxation in a fixed cell for the elastic constants, 4 runs (20 atoms, 100 k-points): from 13 s (7 steps) to 24 s (8 steps) on 16 vCPUs (AMD EPYC), summing to 71 s.", "Our DFT code, BLYP relaxation in a fixed cell for the elastic constants (20 atoms, 100 k-points, 1 step): 5 s on 4 vCPUs (AMD EPYC).", "Together these used 19 vCPU-minutes."]}}